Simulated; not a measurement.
{"reaction": "SiMe2(NMe2)2 + H2O → SiMe2(NMe2)(OH) + HNMe2", "what": "Exchange of NMe2 in bis(dimethylamino)dimethylsilane with H2O, in the gas", "ligands": {"Me": "methyl", "NMe2": "dimethylamido", "OH": "hydroxo"}, "about": "Each species is calculated as one uncharged molecule in vacuum, in its lowest form found, whatever its form in a real solid, liquid or vapour. Molecules are chosen to fill series, and some have never been made.", "series": ["Exchange of X in SiMe2X2 with H2O, in the gas", "Exchange of NMe2 in SiMe2(NMe2)2 with a co-reactant, in the gas"], "method": {"program": "The DFT code, in Gaussian basis sets, with all electrons and scalar relativity (X2C).", "structures": "Shapes, conformers and spins were searched with the learned potential OrbMol-v2. The lowest few of each spin were then relaxed in PBE0-D3(BJ), which also gave the harmonic vibrations. That used x2c-TZVPPall on C and H, and the energies' basis on other atoms.", "energies": "Single points on those structures, each with a search for lower electronic states, in x2c-TZVPPall (quadruple zeta from K on) with added diffuse functions, and with no counterpoise correction. Open shells are unrestricted, and so is a singlet where that lowers it. Each species has the spin that is lowest in ωB97M-V, which is the main method. ωB97M(2) is a double hybrid.", "CCSD(T)": "On restricted Hartree–Fock orbitals, in x2c-TZVPPall, plus MP2's change on going to x2c-QZVPPall with added diffuse functions. Hf to Hg instead have cc-pwCVTZ-PP and cc-pwCVQZ-PP, with core potentials. The valence is correlated, with any shells just under it, and the rest is frozen. It isn't extrapolated to a complete basis.", "thermal_terms": "An ideal gas at 1 bar, of rigid rotors with PBE0-D3(BJ)'s unscaled harmonic vibrations. The entropy of modes under about 100 cm⁻¹ is damped by Grimme's formula. Only one conformer counts, so entropies and free energies of floppy molecules are rough. All the methods share these terms, and the spin–orbit shift.", "charges_and_bond_orders": "Intrinsic charges and spin populations come from the DFT code's own form of intrinsic atomic orbitals, and bond orders are Wiberg–Mayer indices in similar orbitals.", "spin_orbit_coupling": "Only degenerate radicals' first-order lowering is counted, from their PBE0 orbitals, or for a free atom from the DFT code's built-in PBE atom."}, "check_against_measurements": "This reaction counts as unchecked, as the check had too few cases like it. On 30 measured exchange enthalpies (nearly all the mean, per ligand, of replacing all of a centre's halides, methyls or hydrides with HF or water), ωB97M-V is off by a mean of 5 kJ/mol (11%), and passes the marks that were set beforehand.", "check_of_the_search": "Of 139 random reactions that were searched again, with 2.5 times the effort and other random starts, 0 of 263 species and 2 of 32 saddles came out over 4 kJ/mol lower. The largest fall in a barrier was 41 kJ/mol (13%). The reaction enthalpies moved by a mean of 0.1 kJ/mol (0.04%). That leaves out 1 whose repeat hadn't ended.", "products_less_reactants": {"enthalpy_at_298_K_kJ_per_mol": {"ωB97M-V": -42.3, "PBE0-D3(BJ)": -39.4, "r²SCAN-D4": -46.3, "ωB97M(2)": -42.6, "CCSD(T)": -42.0}, "agreement": "The 5 values agree on its sign. They span 7 kJ/mol, or 16% of ωB97M-V's.", "its_parts_kJ_per_mol": {"ωB97M-V electronic energy": -45.2, "spin–orbit shift": 0.0, "PBE0-D3(BJ) zero-point energy": 7.0, "heating to 298 K": -4.0}, "PBE0-D3(BJ)_entropy_at_298_K_J_per_mol_K": 30, "ωB97M-V_Gibbs_energy_at_1_bar_kJ_per_mol": {"298 K": -51, "500 K": -58, "700 K": -66}, "D3(BJ)_dispersion's_part_of_PBE0's_value_kJ_per_mol": 12.3}, "barrier": {"path": "One step, in the reactant's spin, in which one molecule of the co-reactant binds to the centre, and passes a hydrogen to the leaving ligand's donor atom. No other mechanism was searched, and one may be faster. Any complex of the two reactants isn't calculated here. Where a Lewis acid meets a base such as NH3 or H2O, the barrier from their complex can be higher by 100 kJ/mol or more.", "search": "It's the lowest found in 24 tries with the learned potential OrbMol-v2, refined in PBE0-D3(BJ). Only the potential's own saddle, which lies close by, was followed downhill to both sides.", "check_against_measurements": "This kind of step is unchecked, as the check had no such case. A check on 9 measured activation energies (of β-hydride elimination from alkyls of B, Al and Ga, and of the decay of SiH4, Si2H6 and GeH4) missed its marks, as only 5 gave a saddle in PBE0. With ωB97M-V added for such saddles, 9 of the same cases give one, and ωB97M-V is off by a mean of 10 kJ/mol (6.3%), and most on Si2H6, whose saddle lies under its products. Its changes between like molecules are 83% off, and too few are clear for a verdict.", "from_the_separate_reactants_to_the_saddle_without_tunnelling": {"enthalpy_at_298_K_kJ_per_mol": {"ωB97M-V": 82.5, "PBE0-D3(BJ)": 80.4, "r²SCAN-D4": 74.8, "ωB97M(2)": 84.4, "CCSD(T)": 86.0}, "agreement": "The 5 values agree on its sign. They span 11 kJ/mol, or 14% of ωB97M-V's.", "its_parts_kJ_per_mol": {"ωB97M-V electronic energy": 84.5, "spin–orbit shift": 0.0, "PBE0-D3(BJ) zero-point energy": 4.6, "heating to 298 K": -6.7}, "PBE0-D3(BJ)_entropy_at_298_K_J_per_mol_K": -163, "ωB97M-V_Gibbs_energy_at_1_bar_kJ_per_mol": {"298 K": 131, "500 K": 164, "700 K": 196}, "D3(BJ)_dispersion's_part_of_PBE0's_value_kJ_per_mol": -13.6}, "saddle_in_PBE0-D3(BJ)": {"imaginary_wavenumber_cm⁻¹": 575, "breaking": [{"bond": "O–H", "length_Å": 1.344, "order": 0.3}, {"bond": "Si–N", "length_Å": 1.908, "order": 0.57}], "forming": [{"bond": "N–H", "length_Å": 1.151, "order": 0.54}, {"bond": "Si–O", "length_Å": 2.214, "order": 0.25}], "moving_hydrogen's_intrinsic_charge_e": 0.34, "centre's_intrinsic_charge_e": 1.34, "atoms_Å": "Si 0.000 0.000 0.000; C 1.847 0.317 0.077; H 2.144 0.930 0.931; H 2.224 0.789 -0.830; H 2.339 -0.649 0.194; C -0.630 -1.625 -0.673; H 0.166 -2.355 -0.527; H -1.487 -2.006 -0.115; H -0.884 -1.576 -1.731; C -0.626 2.015 1.899; N -1.000 0.672 1.479; C -2.445 0.526 1.371; H 0.450 2.070 2.057; H -1.127 2.269 2.836; H -0.907 2.750 1.142; H -2.696 -0.507 1.137; H -2.844 1.174 0.587; H -2.919 0.792 2.319; C -1.733 1.042 -1.986; N -0.510 1.158 -1.237; C 0.104 2.440 -1.454; H -2.451 1.841 -1.738; H -1.549 1.113 -3.069; H -2.227 0.090 -1.798; H -0.572 3.273 -1.202; H 1.004 2.559 -0.852; H 0.389 2.577 -2.508; O 0.325 -1.216 1.821; H -0.477 -0.166 2.068; H 1.193 -1.228 2.222"}}, "rates": {"method": "Transition-state theory for this one path, with no tunnelling or recrossing, for a free precursor molecule in 100 Pa of the co-reactant. It's capped where the step or its reverse would outrun the collisions of hard spheres 5 Å across. Where the two bind by over about 90 kJ/mol, most of the precursor can be held as their complex, and reacts more slowly than this. It's the forward rate alone, in the high-pressure limit, so a small molecule at a reactor's pressure can be far slower, and a surface far faster. The rates aren't checked against measurements, and an error of 10 kJ/mol changes one 8-fold at 300 °C. The methods share their entropies, whose error can be tenfold too, and isn't in the spread.", "200 °C": {"log10_of_the_rate_per_s": {"ωB97M-V": -7.6, "PBE0-D3(BJ)": -7.4, "r²SCAN-D4": -6.8, "ωB97M(2)": -7.8, "CCSD(T)": -8.0}, "spread_across_methods_in_powers_of_ten": 1.2, "in_ωB97M-V": {"set_by": "the saddle", "ΔH_kJ_per_mol": 82, "log10_of_the_prefactor_of_exp(−ΔH/RT)_per_s": 1.5}}, "300 °C": {"log10_of_the_rate_per_s": {"ωB97M-V": -5.9, "PBE0-D3(BJ)": -5.7, "r²SCAN-D4": -5.2, "ωB97M(2)": -6.1, "CCSD(T)": -6.3}, "spread_across_methods_in_powers_of_ten": 1.0, "in_ωB97M-V": {"set_by": "the saddle", "ΔH_kJ_per_mol": 83, "log10_of_the_prefactor_of_exp(−ΔH/RT)_per_s": 1.6}}, "400 °C": {"log10_of_the_rate_per_s": {"ωB97M-V": -4.7, "PBE0-D3(BJ)": -4.6, "r²SCAN-D4": -4.1, "ωB97M(2)": -4.9, "CCSD(T)": -5.0}, "spread_across_methods_in_powers_of_ten": 0.9, "in_ωB97M-V": {"set_by": "the saddle", "ΔH_kJ_per_mol": 83, "log10_of_the_prefactor_of_exp(−ΔH/RT)_per_s": 1.7}}}, "species": [{"species": "SiMe2(NMe2)2", "name": "bis(dimethylamino)dimethylsilane", "formula": "C6H18N2Si", "spin": "singlet", "starts_relaxed": {"by the learned potential": 32, "by DFT, until clearly higher": 1}, "in_PBE0-D3(BJ)": {"bonds_to_the_centre": [{"ligand": "Me", "count": 2, "distances_Å": {"Si–C": 1.873}, "bond_order": 0.84, "relaxed_force_constant_N_per_m": 280, "ligand's_intrinsic_charge_e": -0.32}, {"ligand": "NMe2", "count": 2, "distances_Å": {"Si–N": 1.725}, "bond_order": 0.84, "relaxed_force_constant_N_per_m": 393, "ligand's_intrinsic_charge_e": -0.36}], "angles_degrees": {"C–Si–C": [109], "C–Si–N": [108, 114], "N–Si–N": [106]}, "centre's_charge_e": {"intrinsic": 1.36, "Bader": 3.01}, "dipole_moment_D": 0.07, "highest_filled_level_eV": -5.99, "orbital_gap_eV": 5.73, "zero_point_energy_kJ_per_mol": 628.7, "entropy_at_298_K_J_per_mol_K": 477, "strongest_harmonic_infrared_bands_[cm⁻¹,km/mol]": [[1022, 224], [1241, 133], [1327, 146], [2971, 428], [3013, 203]], "atoms_Å": "Si 0.000 0.000 0.000; C 1.842 0.136 0.307; H 2.139 1.159 0.547; H 2.374 -0.159 -0.602; H 2.187 -0.516 1.112; C -0.422 -1.795 -0.328; H -0.202 -2.379 0.570; H -1.482 -1.927 -0.557; H 0.159 -2.224 -1.147; C -0.241 0.728 2.696; N -0.808 0.657 1.376; C -2.242 0.797 1.371; H 0.846 0.664 2.657; H -0.602 -0.078 3.353; H -0.500 1.678 3.180; H -2.620 0.770 0.348; H -2.544 1.755 1.814; H -2.743 0.002 1.943; C -0.714 0.389 -2.682; N -0.542 0.919 -1.356; C -0.459 2.358 -1.331; H -1.619 0.799 -3.150; H 0.130 0.631 -3.346; H -0.819 -0.695 -2.658; H -1.364 2.810 -1.757; H -0.362 2.712 -0.304; H 0.398 2.738 -1.908"}}, {"species": "H2O", "name": "water", "formula": "H2O", "smiles": "O", "spin": "singlet"}, {"species": "SiMe2(NMe2)(OH)", "name": "(dimethylamino)(hydroxy)dimethylsilane", "formula": "C4H13NOSi", "spin": "singlet", "starts_relaxed": {"by the learned potential": 32, "by DFT, until clearly higher": 2}, "in_PBE0-D3(BJ)": {"bonds_to_the_centre": [{"ligand": "Me", "count": 2, "distances_Å": {"Si–C": 1.863}, "bond_order": 0.84, "relaxed_force_constant_N_per_m": 294, "ligand's_intrinsic_charge_e": -0.32}, {"ligand": "NMe2", "count": 1, "distances_Å": {"Si–N": 1.723}, "bond_order": 0.84, "relaxed_force_constant_N_per_m": 392, "ligand's_intrinsic_charge_e": -0.36}, {"ligand": "OH", "count": 1, "distances_Å": {"Si–O": 1.658}, "bond_order": 0.77, "relaxed_force_constant_N_per_m": 434, "ligand's_intrinsic_charge_e": -0.47}], "angles_degrees": {"C–Si–C": [111], "C–Si–N": [109, 114], "C–Si–O": [103, 112], "N–Si–O": [109]}, "centre's_charge_e": {"intrinsic": 1.47, "Bader": 3.04}, "dipole_moment_D": 1.42, "highest_filled_level_eV": -6.22, "orbital_gap_eV": 5.93, "zero_point_energy_kJ_per_mol": 449.3, "entropy_at_298_K_J_per_mol_K": 424, "strongest_harmonic_infrared_bands_[cm⁻¹,km/mol]": [[886, 297], [1026, 140], [1277, 96], [2976, 187], [3021, 95]], "atoms_Å": "Si 0.000 0.000 0.000; C -1.604 0.180 -0.930; H -1.991 -0.797 -1.228; H -1.465 0.778 -1.834; H -2.364 0.665 -0.314; C 0.685 1.667 0.479; H -0.027 2.165 1.141; H 0.839 2.316 -0.387; H 1.634 1.582 1.013; C 2.309 -0.253 -1.568; N 1.213 -0.866 -0.865; C 0.942 -2.212 -1.308; H 2.505 0.749 -1.187; H 3.228 -0.841 -1.443; H 2.121 -0.172 -2.649; H 1.817 -2.857 -1.160; H 0.116 -2.643 -0.740; H 0.680 -2.255 -2.375; O -0.433 -0.888 1.331; H 0.290 -1.194 1.876"}}, {"species": "HNMe2", "name": "dimethylamine", "formula": "C2H7N", "smiles": "CNC", "spin": "singlet"}], "run_times": ["search over shapes, conformers and spins, with the learned potential OrbMol-v2, 4 runs (3 to 27 atoms): 13 to 85 s each on 4 vCPUs (AMD EPYC).", "PBE0-D3(BJ) relaxations and vibrations, in the DFT code, 2 runs (20 to 27 atoms): 49 to 85 s each on 8 vCPUs (AMD EPYC).", "single points in four functionals, with PBE0's charges and bond orders, in the DFT code, 2 runs (20 to 27 atoms): 59 to 93 s each on 8 vCPUs (AMD EPYC).", "PBE0-D3(BJ) relaxations and vibrations, in the DFT code, 2 runs (3 to 10 atoms): 7 to 17 s each on 4 vCPUs (AMD EPYC).", "single points in four functionals, with PBE0's charges and bond orders, in the DFT code, 2 runs (3 to 10 atoms): 13 to 28 s each on 4 vCPUs (AMD EPYC).", "CCSD(T) in a triple-zeta basis, and MP2 in a quadruple-zeta one, in the DFT code (27 atoms): 379 s on 32 vCPUs (AMD EPYC).", "CCSD(T) in a triple-zeta basis, and MP2 in a quadruple-zeta one, in the DFT code (3 atoms): 3 s on 4 vCPUs (AMD EPYC).", "CCSD(T) in a triple-zeta basis, and MP2 in a quadruple-zeta one, in the DFT code (20 atoms): 180 s on 16 vCPUs (AMD EPYC).", "CCSD(T) in a triple-zeta basis, and MP2 in a quadruple-zeta one, in the DFT code (10 atoms): 11 s on 8 vCPUs (AMD EPYC).", "search for the saddle point, with the learned potential OrbMol-v2 (30 atoms): 615 s on 4 vCPUs (AMD EPYC).", "PBE0-D3(BJ) saddle search and vibrations, in the DFT code (30 atoms): 66 s on 16 vCPUs (AMD EPYC).", "single points in four functionals, with PBE0's charges and bond orders, in the DFT code (30 atoms): 69 s on 16 vCPUs (AMD EPYC).", "CCSD(T) in a triple-zeta basis, and MP2 in a quadruple-zeta one, in the DFT code (30 atoms): 37 s on one H100."]}